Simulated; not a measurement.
{"formula": "SrCa(O2)2", "space_group": "C2/m", "property": "surface energy and band edges", "of": {"face": "(2 0 -1)", "terminations": ["O, with Sr at 0.72 Å beneath it as cut", "O, with Ca at 0.74 Å beneath it as cut"]}, "method": {"name": "r²SCAN on a slab, with HSE06 for the band edges that are marked so", "program": "dft", "known_error": "In our tests on ten faces, ionisation energies were on average 0.4 eV off in HSE06 and 0.8 in r²SCAN, and up to 1.1 and 1.7 too low (MgO), and seven faces' affinities 0.3 and 0.4 eV off on average, and up to 0.9 and 1.2; the surface energy is untested."}, "notes": ["The cut isn't flat, but goes round some atoms.", "The cut breaks 10.0 Ca–O (2.34 to 2.41 Å) and 10.0 Sr–O (2.57 to 2.59 Å) bonds per nm², for the two new faces together.", "The slab's two sides differ, so its energy and stress are their means, and any pair of numbers is in the order of the terminations.", "The slab is bare and stoichiometric. A learned potential (PET-OMat) chose its cut and starting positions, from which r²SCAN relaxed it, with its middle held. A reconstruction may have been missed.", "The remaining notes are on the crystal's structure and ground state.", "The gap in r²SCAN is typically 20 to 30% too narrow, by our tests."], "caution": "Some of these results are doubtful; see the notes after them.", "values": {"mean_surface_energy_J_per_m2": 0.68, "ionisation_energy_eV": [4.07, 4.64], "electron_affinity_eV": [1.14, 1.71], "ionisation_energy_hse06_eV": [4.91, 5.46], "electron_affinity_hse06_eV": [0.51, 1.06], "mean_tensile_surface_stress_averaged_over_directions_N_per_m": 0.8, "outer_atoms_move_out_from_slab_middle_A": [{"O": -0.31}, {"O": -0.23}]}, "structure": {"cell": {"a": 6.164, "b": 4.777, "c": 5.591, "beta": 92.58}, "sites": [["Sr", "2a", 0, 0, 0], ["Ca", "2d", 0, 0.5, 0.5], ["O", "4i", 0.1102, 0, 0.452], ["O", "4i", 0.4127, 0, 0.0882]], "relaxed_in": "r²SCAN", "starting_structure": "a calculated one from the Open Quantum Materials Database", "slab": {"atoms": 42, "thickness_A": 19.2, "surface_cell": {"a": 4.78, "b": 6.7, "gamma": 110.9}}}, "ground_state": {"method": "r²SCAN", "program": "dft", "energy_above_hull_meV_per_atom": 37, "magnetic_order": "none"}, "notes_on_the_results": {"notes": ["Relaxing moves O atoms by up to 1.3 Å, so the values are of a face that has rearranged, and may no longer end as it was cut.", "The surface stress isn't converged with thickness: a thinner slab gives 1.1 N/m.", "The remaining notes are on the crystal's structure and ground state.", "Another structure of this formula, one from OQMD in space group C2, lies 19 meV per atom below the crystal."]}, "run_times": {"this_property": ["The learned potential PET-OMat, first guess at the structure, which DFT may not use (6 atoms): 7 s on 4 vCPUs (Intel Xeon).", "The learned potential PET-OMat, screening and relaxations of candidate slabs, 3 runs (at most 128 atoms): from 46 s (1 face) to 6.3 min (14 faces) on 16 vCPUs (AMD EPYC), summing to 8.8 min.", "r²SCAN relaxation in a fixed cell, 6 runs (cell with vacuum): from 14 s (30 atoms, 12 k-points, 5 steps) to 32 s (42 atoms, 16 k-points, 5 steps) on 16 vCPUs (AMD EPYC), summing to 1.9 min.", "r²SCAN single point, 11 runs: from 6 s (6 atoms, 180 k-points) to 50 s (30 atoms, 15 k-points, cell with vacuum) on 4 vCPUs (AMD EPYC), summing to 4.2 min.", "r²SCAN single point, 3 runs (42 atoms, cell with vacuum): from 17 s (20 k-points) to 25 s (15 k-points) on 16 vCPUs (AMD EPYC), summing to 64 s.", "r²SCAN single point with band energies, 3 runs (cell with vacuum): from 24 s (24 atoms, 36 k-points, bands at 34 k-points) to 64 s (42 atoms, 15 k-points, bands at 26 k-points) on 16 vCPUs (AMD EPYC), summing to 2.0 min.", "r²SCAN single point with band energies (6 atoms, 108 k-points, bands at 1 k-point): 4 s on 4 vCPUs (AMD EPYC).", "HSE06 single point with band energies (6 atoms, 108 k-points, bands at 3 k-points): 8 s on 16 vCPUs (AMD EPYC).", "HSE06 single point, 3 runs (cell with vacuum): from 16 s (18 atoms, 16 k-points) to 34 s (30 atoms, 9 k-points) on 16 vCPUs (AMD EPYC), summing to 75 s.", "Together these used 4.3 vCPU-hours.", "These runs were for 3 cuts of its faces together."]}}